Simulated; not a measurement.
{"formula": "SrCuUS4", "space_group": "P2_1/m", "property": "altermagnetism and spin splitting", "method": {"name": "r²SCAN", "program": "dft", "known_error": "Its classing of a given order agreed with a second analysis for all 137 antiferromagnets in our tests, so it is as sure as the calculated order and structure."}, "notes": ["These values belong to the calculated collinear order, which may well not be the real one, and another order would have others.", "In the calculated order, spins are opposed in half of the U–U pairs at 4.39 Å and in half at 4.64 Å. The real crystal's pattern can be another.", "The values leave out spin–orbit coupling.", "The remaining notes are on the crystal's structure and ground state.", "A partly filled 5f shell has several states in r²SCAN, and a calculation can end in one that is up to 0.1 eV per atom above the lowest, with another gap and another ranking of the magnetic orders.", "The moments on uranium are the spins alone, without the orbital moment, which opposes the spin and is usually as large or larger. The real moments on uranium, and their order, may be quite different, or they may vanish.", "r²SCAN puts the filled 5f levels of uranium too high and the empty ones too low, which can close a gap.", "The ground state's band edges weren't searched for again with spin–orbit coupling, so its gap with that may be too wide. The ground state's two gaps alone don't show whether spin–orbit coupling has inverted the bands.", "r²SCAN can give a metal moments that are too large, or that the real one lacks, and can choose the wrong order."], "caution": "The crystal's structure or ground state is in some doubt; see the notes after the results.", "values": {"is_altermagnet": false, "largest_spin_moment_within_a_sphere_μB": 1.93}, "structure": {"cell": {"a": 6.683, "b": 5.739, "c": 8.259, "beta": 107.6}, "sites": [["Sr", "2e", 0.2667, 0.25, 0.063], ["Cu", "2e", 0.7611, 0.25, 0.685], ["U", "2e", 0.2609, 0.25, 0.5632], ["S", "2e", 0.57, 0.25, 0.4093], ["S", "2e", 0.5642, 0.25, 0.8637], ["S", "4f", 0.0177, 0.5147, 0.7286]], "relaxed_in": "r²SCAN", "starting_structure": "a calculated one from the Alexandria database"}, "ground_state": {"method": "r²SCAN", "program": "dft", "energy_above_hull_meV_per_atom": 34, "magnetic_order": "antiferromagnetic"}, "notes_on_the_results": {"notes": ["It isn't an altermagnet, since a translation takes one spin's atoms to the other's, which makes the two spins' bands the same at every k-point. None of the orders that were searched is one.", "The remaining notes are on the crystal's structure and ground state.", "The ground state's bands, in r²SCAN, touch or overlap only slightly, and that functional can close a real gap."]}}